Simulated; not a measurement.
{"formula": "La2Pt4Ga3P", "space_group": "P-4m2", "property": "orbital make-up of the electronic states", "method": {"name": "r²SCAN, with Löwdin's projections of the states", "program": "our DFT code", "known_error": "In our tests on 61 crystals, our DFT code and VASP agreed within 0.05 eV on a centre and 1 point on a share nine times in ten, but another choice of orbitals often changes a share by 10 to 60% of itself, and typically moves a centre by 0.1 eV, or by 0.3 for an early metal's d and 0.7 for a metal's p."}, "notes": ["Our DFT code projects the states on free atoms' orbitals, made orthogonal by Löwdin's method, and our own script averages over energy, so counts and shares are approximate.", "A shell's centre is the mean energy of the middle 80% of its filled states, over all its element's atoms, and its marks are the means around their 10% and 90% points. Its count includes its share of the bonds, so a formally empty shell has one too.", "Energies are from the Fermi level, and states are counted down to −12 eV, or −17 for La 5d, Ga 4s, Ga 4p and P 3p. A shell may have gaps between its marks, so its centre is a mean and needn't be a level. Weight in a distant band can pull a mark far out, and the centre too.", "Densities of states are of both spins, and are converged to about 5%, except beside narrow peaks and in dips. Those at the Fermi level are averaged over about 0.1 eV, so beside a steep edge they take in its tail.", "The rest of the states lies in shells that aren't named, such as most elements' outer s, or in no orbital, as between the atoms. Most metals' empty p shells aren't projected on, so their neighbours' counts and shares take in part of that weight.", "The d shell of La is wide enough to take in part of the neighbours' states, so its weight in the filled states and at the Fermi level can be too high.", "The f shell of La is empty in the free atom, so its count is mixed in from other states, and its weight in the filled states and at the Fermi level depends much on the projection.", "These states are calculated without spin–orbit coupling, which would split Pt 5d."], "values": {"filled_shells": {"La 5d": {"electrons_per_atom": 2.1, "centre_eV": -2.99, "lower_mark_eV": -7.6, "upper_mark_eV": -0.3}, "La 4f": {"electrons_per_atom": 0.2, "centre_eV": -2.21, "lower_mark_eV": -5.4, "upper_mark_eV": -0.3}, "Pt 5d": {"electrons_per_atom": 8.9, "centre_eV": -3.81, "lower_mark_eV": -5.7, "upper_mark_eV": -2.1}, "Ga 4s": {"electrons_per_atom": 1.2, "centre_eV": -7.0, "lower_mark_eV": -8.8, "upper_mark_eV": -1.7}, "Ga 4p": {"electrons_per_atom": 2.1, "centre_eV": -3.37, "lower_mark_eV": -6.5, "upper_mark_eV": -0.4}, "P 3p": {"electrons_per_atom": 3.5, "centre_eV": -4.59, "lower_mark_eV": -7.4, "upper_mark_eV": -1.2}}, "states_at_the_fermi_level_per_eV_per_atom": 0.55, "mean_states_per_eV_per_atom_in_ranges_from_the_fermi_level": {"−1.5 to 0 eV": 0.47, "−0.3 to 0 eV": 0.59, "0 to 0.3 eV": 0.53, "0 to 1.5 eV": 0.45}, "shares_at_the_fermi_level_percent": {"Ga 4p": 29, "La 5d": 29, "Pt 5d": 25, "La 4f": 3, "P 3p": 3, "Ga 4s": 3, "the rest": 8}, "states_at_the_fermi_level_per_eV_per_atom_of_its_element": {"La 5d": 0.79, "La 4f": 0.081, "Pt 5d": 0.34, "Ga 4s": 0.051, "Ga 4p": 0.53, "P 3p": 0.16}}, "structure": {"cell": {"a": 4.383, "c": 9.968}, "sites": [["La", "2g", 0, 0.5, 0.2577], ["Pt", "1a", 0, 0, 0], ["Pt", "1b", 0.5, 0.5, 0], ["Pt", "2g", 0, 0.5, 0.6167], ["Ga", "1c", 0.5, 0.5, 0.5], ["Ga", "2g", 0, 0.5, 0.8703], ["P", "1d", 0, 0, 0.5]], "relaxed_in": "r²SCAN", "starting_structure": "a calculated one from the Alexandria database"}, "ground_state": {"method": "r²SCAN", "program": "our DFT code", "energy_above_hull_meV_per_atom": 63, "magnetic_order": "none"}, "notes_on_the_results": {"notes": ["Within 1.5 eV of the Fermi level the density of states, per eV and atom and averaged over about 0.1 eV, is highest (0.77) at −1.40 eV. It stays above half of that from −1.58 to −1.02 eV, which reaches beyond those 1.5 eV. Within 1.5 eV of the Fermi level it is lowest (0.26) at +1.40 eV."]}, "run_times": {"this_property": ["Our DFT code, r²SCAN single point with density of states (10 atoms, 256 k-points, 1,575-point k-mesh for the density of states): 34 s on 16 vCPUs (AMD EPYC)."]}}